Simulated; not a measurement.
{"formula": "BiBO3", "space_group": "P2_1/c", "property": "infrared spectrum", "method": {"name": "r²SCAN, from the harmonic vibrations at Γ and the Born charges", "program": "dft", "known_error": "In our tests of r²SCAN on 200 measured infrared and Raman lines of 41 crystals, half of the frequencies were within 1.6% and nine in ten within 7%, soft ones worst, but no intensity was compared with a measurement."}, "notes": ["By symmetry, the optical modes are 15Ag + 15Bg, seen in Raman spectra alone; and 14Au + 13Bu, seen in infrared spectra alone.", "Only a few kinds of bond are examined in naming a mode's motion, so it may also stretch others.", "The lines are at their harmonic, transverse frequencies. Stability away from Γ wasn't calculated. Intensities are areas, averaged over directions and for a mole of the formula as it's written. A relative one has the largest as 100, and is null where symmetry forbids the line. Brackets give the direction of the field that is absorbed. Only the main shares of the kinetic energy are given.", "The values leave out spin–orbit coupling.", "The remaining notes are on the crystal's structure and ground state.", "With spin–orbit coupling a gap in r²SCAN is usually too narrow, so it needn't be nearer the real one than the gap without."], "structure": {"cell": {"a": 6.616, "b": 5.052, "c": 8.321, "beta": 109.25}, "sites": [["Bi", "4e", 0.2414, 0.2395, 0.1237], ["B", "4e", 0.2895, 0.7472, 0.8878], ["O", "4e", 0.1651, 0.6229, 0.4663], ["O", "4e", 0.2614, 0.0223, 0.363], ["O", "4e", 0.4296, 0.615, 0.3281]], "relaxed_in": "r²SCAN", "starting_structure": "a measured one from the Crystallography Open Database"}, "values": {"infrared_active_lines": 27, "strongest_line_cm-1": 1192, "its_intensity_km_per_mol": 1771, "total_intensity_km_per_mol": 5577, "highest_polar_longitudinal_frequency_cm-1": 1355, "lines": [{"frequency_cm-1": 56, "symmetry": "Ag", "relative_intensity": null, "raman_active": true, "kinetic_energy": "Bi 93%"}, {"frequency_cm-1": 61, "symmetry": "Bg", "relative_intensity": null, "raman_active": true, "kinetic_energy": "Bi 75%, O 23%"}, {"frequency_cm-1": 77, "symmetry": "Au (∥ b)", "relative_intensity": 0, "raman_active": false, "kinetic_energy": "Bi 87%"}, {"frequency_cm-1": 79, "symmetry": "Bu (⊥ b)", "relative_intensity": 2, "raman_active": false, "kinetic_energy": "Bi 84%"}, {"frequency_cm-1": 88, "symmetry": "Ag", "relative_intensity": null, "raman_active": true, "kinetic_energy": "Bi 90%"}, {"frequency_cm-1": 93, "symmetry": "Bg", "relative_intensity": null, "raman_active": true, "kinetic_energy": "Bi 90%"}, {"frequency_cm-1": 99, "symmetry": "Ag", "relative_intensity": null, "raman_active": true, "kinetic_energy": "Bi 71%, O 25%"}, {"frequency_cm-1": 107, "symmetry": "Au (∥ b)", "relative_intensity": 0, "raman_active": false, "kinetic_energy": "Bi 65%, O 33%"}, {"frequency_cm-1": 116, "symmetry": "Bu (⊥ b)", "relative_intensity": 9, "raman_active": false, "kinetic_energy": "O 70%, Bi 22%"}, {"frequency_cm-1": 130, "symmetry": "Bg", "relative_intensity": null, "raman_active": true, "kinetic_energy": "Bi 73%, O 26%"}, {"frequency_cm-1": 141, "symmetry": "Ag", "relative_intensity": null, "raman_active": true, "kinetic_energy": "O 66%, Bi 22%", "motion": "shifts BO₃ groups"}, {"frequency_cm-1": 141, "symmetry": "Bg", "relative_intensity": null, "raman_active": true, "kinetic_energy": "O 55%, Bi 38%"}, {"frequency_cm-1": 145, "symmetry": "Bu (⊥ b)", "relative_intensity": 0, "raman_active": false, "kinetic_energy": "O 87%", "motion": "turns BO₃ groups"}, {"frequency_cm-1": 152, "symmetry": "Au (∥ b)", "relative_intensity": 0, "raman_active": false, "kinetic_energy": "O 90%"}, {"frequency_cm-1": 171, "symmetry": "Ag", "relative_intensity": null, "raman_active": true, "kinetic_energy": "O 87%", "motion": "turns BO₃ groups"}, {"frequency_cm-1": 176, "symmetry": "Bg", "relative_intensity": null, "raman_active": true, "kinetic_energy": "O 87%", "motion": "shifts BO₃ groups"}, {"frequency_cm-1": 178, "symmetry": "Bu (⊥ b)", "relative_intensity": 16, "raman_active": false, "kinetic_energy": "O 82%", "motion": "stretches Bi–O"}, {"frequency_cm-1": 189, "symmetry": "Au (∥ b)", "relative_intensity": 8, "raman_active": false, "kinetic_energy": "O 65%, Bi 28%"}, {"frequency_cm-1": 200, "symmetry": "Au (∥ b)", "relative_intensity": 2, "raman_active": false, "kinetic_energy": "O 75%, Bi 21%"}, {"frequency_cm-1": 203, "symmetry": "Ag", "relative_intensity": null, "raman_active": true, "kinetic_energy": "O 90%", "motion": "turns BO₃ groups"}, {"frequency_cm-1": 226, "symmetry": "Au (∥ b)", "relative_intensity": 6, "raman_active": false, "kinetic_energy": "O 84%"}, {"frequency_cm-1": 228, "symmetry": "Bg", "relative_intensity": null, "raman_active": true, "kinetic_energy": "O 89%"}, {"frequency_cm-1": 233, "symmetry": "Bu (⊥ b)", "relative_intensity": 18, "raman_active": false, "kinetic_energy": "O 84%", "motion": "shifts BO₃ groups"}, {"frequency_cm-1": 237, "symmetry": "Bu (⊥ b)", "relative_intensity": 14, "raman_active": false, "kinetic_energy": "O 87%", "motion": "turns BO₃ groups"}, {"frequency_cm-1": 251, "symmetry": "Ag", "relative_intensity": null, "raman_active": true, "kinetic_energy": "O 89%", "motion": "shifts BO₃ groups"}, {"frequency_cm-1": 286, "symmetry": "Ag", "relative_intensity": null, "raman_active": true, "kinetic_energy": "O 85%", "motion": "stretches Bi–O"}, {"frequency_cm-1": 293, "symmetry": "Bg", "relative_intensity": null, "raman_active": true, "kinetic_energy": "O 87%", "motion": "turns BO₃ groups"}, {"frequency_cm-1": 308, "symmetry": "Au (∥ b)", "relative_intensity": 2, "raman_active": false, "kinetic_energy": "O 85%", "motion": "turns BO₃ groups"}, {"frequency_cm-1": 338, "symmetry": "Bg", "relative_intensity": null, "raman_active": true, "kinetic_energy": "O 87%", "motion": "turns BO₃ groups"}, {"frequency_cm-1": 351, "symmetry": "Ag", "relative_intensity": null, "raman_active": true, "kinetic_energy": "O 88%", "motion": "stretches Bi–O"}, {"frequency_cm-1": 365, "symmetry": "Bu (⊥ b)", "relative_intensity": 7, "raman_active": false, "kinetic_energy": "O 87%", "motion": "stretches Bi–O"}, {"frequency_cm-1": 391, "symmetry": "Bg", "relative_intensity": null, "raman_active": true, "kinetic_energy": "O 82%, B 15%", "motion": "stretches Bi–O"}, {"frequency_cm-1": 419, "symmetry": "Au (∥ b)", "relative_intensity": 7, "raman_active": false, "kinetic_energy": "O 79%, B 17%", "motion": "stretches Bi–O"}, {"frequency_cm-1": 571, "symmetry": "Au (∥ b)", "relative_intensity": 0, "raman_active": false, "kinetic_energy": "O 93%", "motion": "bends BO₃ groups"}, {"frequency_cm-1": 575, "symmetry": "Bu (⊥ b)", "relative_intensity": 2, "raman_active": false, "kinetic_energy": "O 91%", "motion": "bends BO₃ groups"}, {"frequency_cm-1": 576, "symmetry": "Ag", "relative_intensity": null, "raman_active": true, "kinetic_energy": "O 89%", "motion": "bends BO₃ groups"}, {"frequency_cm-1": 589, "symmetry": "Bg", "relative_intensity": null, "raman_active": true, "kinetic_energy": "O 89%", "motion": "bends BO₃ groups"}, {"frequency_cm-1": 621, "symmetry": "Ag", "relative_intensity": null, "raman_active": true, "kinetic_energy": "O 92%", "motion": "bends BO₃ groups"}, {"frequency_cm-1": 622, "symmetry": "Au (∥ b)", "relative_intensity": 2, "raman_active": false, "kinetic_energy": "O 90%", "motion": "bends BO₃ groups"}, {"frequency_cm-1": 634, "symmetry": "Bu (⊥ b)", "relative_intensity": 0, "raman_active": false, "kinetic_energy": "O 88%", "motion": "bends BO₃ groups"}, {"frequency_cm-1": 635, "symmetry": "Bg", "relative_intensity": null, "raman_active": true, "kinetic_energy": "O 87%", "motion": "bends BO₃ groups"}, {"frequency_cm-1": 718, "symmetry": "Bu (⊥ b)", "relative_intensity": 11, "raman_active": false, "kinetic_energy": "B 77%, O 22%", "motion": "bends BO₃ groups"}, {"frequency_cm-1": 726, "symmetry": "Ag", "relative_intensity": null, "raman_active": true, "kinetic_energy": "B 77%, O 23%", "motion": "bends BO₃ groups"}, {"frequency_cm-1": 728, "symmetry": "Au (∥ b)", "relative_intensity": 0, "raman_active": false, "kinetic_energy": "B 74%, O 26%", "motion": "bends BO₃ groups"}, {"frequency_cm-1": 733, "symmetry": "Bg", "relative_intensity": null, "raman_active": true, "kinetic_energy": "B 70%, O 30%", "motion": "bends BO₃ groups"}, {"frequency_cm-1": 935, "symmetry": "Au (∥ b)", "relative_intensity": 0, "raman_active": false, "kinetic_energy": "O 100%", "motion": "stretches B–O symmetrically"}, {"frequency_cm-1": 938, "symmetry": "Bu (⊥ b)", "relative_intensity": 0, "raman_active": false, "kinetic_energy": "O 100%", "motion": "stretches B–O symmetrically"}, {"frequency_cm-1": 940, "symmetry": "Ag", "relative_intensity": null, "raman_active": true, "kinetic_energy": "O 100%", "motion": "stretches B–O symmetrically"}, {"frequency_cm-1": 942, "symmetry": "Bg", "relative_intensity": null, "raman_active": true, "kinetic_energy": "O 99%", "motion": "stretches B–O symmetrically"}, {"frequency_cm-1": 1192, "symmetry": "Au (∥ b)", "relative_intensity": 100, "raman_active": false, "kinetic_energy": "B 76%, O 24%", "motion": "stretches B–O antisymmetrically"}, {"frequency_cm-1": 1213, "symmetry": "Bu (⊥ b)", "relative_intensity": 70, "raman_active": false, "kinetic_energy": "B 75%, O 25%", "motion": "stretches B–O antisymmetrically"}, {"frequency_cm-1": 1218, "symmetry": "Ag", "relative_intensity": null, "raman_active": true, "kinetic_energy": "B 73%, O 26%", "motion": "stretches B–O antisymmetrically"}, {"frequency_cm-1": 1224, "symmetry": "Bg", "relative_intensity": null, "raman_active": true, "kinetic_energy": "B 75%, O 24%", "motion": "stretches B–O antisymmetrically"}, {"frequency_cm-1": 1232, "symmetry": "Ag", "relative_intensity": null, "raman_active": true, "kinetic_energy": "B 75%, O 25%", "motion": "stretches B–O antisymmetrically"}, {"frequency_cm-1": 1245, "symmetry": "Bu (⊥ b)", "relative_intensity": 36, "raman_active": false, "kinetic_energy": "B 73%, O 27%", "motion": "stretches B–O antisymmetrically"}, {"frequency_cm-1": 1253, "symmetry": "Bg", "relative_intensity": null, "raman_active": true, "kinetic_energy": "B 73%, O 27%", "motion": "stretches B–O antisymmetrically"}, {"frequency_cm-1": 1271, "symmetry": "Au (∥ b)", "relative_intensity": 0, "raman_active": false, "kinetic_energy": "B 74%, O 25%", "motion": "stretches B–O antisymmetrically"}]}, "ground_state": {"method": "r²SCAN", "program": "dft", "energy_above_hull_meV_per_atom": 0, "magnetic_order": "none"}, "notes_on_the_results": {"notes": ["The Born charges, as means over directions and each element's atoms, are 4.41 for Bi, 2.31 for B and −2.24 for O. A line's dipole needn't follow from the mean Born charges, since their principal values run from 0.31 to 3.39 for B and from −3.49 to −0.92 for O.", "The remaining notes are on the crystal's structure and ground state.", "Without spin–orbit coupling, a wide gap in r²SCAN of an oxide of Bi is typically within about 10% of the measured edge of absorption."]}, "run_times": {"this_property": ["r²SCAN DFPT Γ-point phonons, permittivity and Born charges with their ground state (20 atoms, 36 k-points, further k-points of its own for the field's response): 41 s on 16 vCPUs (AMD EPYC)."]}}